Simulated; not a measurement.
{"formula": "RbMgAlSb2", "space_group": "C2/m", "property": "refractive index and optical absorption", "method": {"name": "r²SCAN+rVV10 by independent particles, moved to HSE06's gap, without excitons, local fields, phonons or spin–orbit coupling", "program": "dft", "known_error": "In our tests on 54 crystals with direct gaps over 1.2 eV, it missed the refractive index measured below the gap by 3% on average, while Abbe numbers were about a quarter too high, and absorption near the edge was often only half the measured."}, "notes": ["If p, d or f levels of Sb form a band edge, spin–orbit coupling mixes them, which can brighten a weak or forbidden transition, though not one that parity forbids, and can shrink the spread between polarisations.", "The onsets share the error of HSE06's gap. In our tests on 150 semiconductors to which it gave 1 to 4 eV, HSE06 missed the measured gap by 0.3 eV on average, and was up to about 1 eV too narrow in ionic ones.", "Coordinates of k are in the reciprocal axes of the conventional cell.", "The remaining notes are on the crystal's structure and ground state.", "Without spin–orbit coupling, a narrow gap in r²SCAN+rVV10 of a compound of Sb, Te, Hg or Tl can be too wide as well as too narrow.", "With spin–orbit coupling a gap in r²SCAN+rVV10 is usually too narrow, so it needn't be nearer the real one than the gap without."], "caution": "Some of these results are doubtful; see the notes after them.", "values": {"refractive_index_at_long_wavelengths": 2.91, "electronic_permittivity": 8.49, "refractive_index_at_589_nm": 3.5, "refractive_index_at_589_nm_by_polarisation": {"at 54° from c": 3.33, "along b": 3.5, "at 23° from a": 3.66}, "birefringence_at_long_wavelengths": 0.161, "birefringence_at_589_nm": 0.328, "abbe_number": null, "onset_of_direct_absorption_at_1_per_μm_eV": 1.46, "onset_above_band_gap_eV": 0.11, "onset_of_direct_absorption_at_10_per_μm_eV": 2.34, "direct_absorption_at_589_nm_per_μm": 5.0, "efficiency_of_an_ideal_solar_cell_0.5_μm_thick_by_direct_absorption_percent": 28.1}, "structure": {"cell": {"a": 14.617, "b": 4.474, "c": 11.54, "beta": 121.4}, "sites": [["Rb", "4i", 0.1729, 0, 0.1333], ["Mg", "4i", 0.3539, 0, 0.5788], ["Al", "4i", 0.0333, 0, 0.6835], ["Sb", "4i", 0.1562, 0, 0.5727], ["Sb", "4i", 0.4512, 0, 0.1712]], "relaxed_in": "r²SCAN+rVV10", "starting_structure": "a calculated one from the Alexandria database"}, "ground_state": {"method": "r²SCAN+rVV10", "program": "dft", "energy_above_hull_meV_per_atom": 32, "magnetic_order": "none"}, "notes_on_the_results": {"notes": ["Every transition is moved up by 0.23 eV, which makes the least direct gap 1.39 eV, as in HSE06. The band gap in HSE06 is 1.34 eV, and without phonons nothing is absorbed between the two.", "The transition across r²SCAN+rVV10's least direct gap, at the zone-boundary point k = (1, 0, 0), is forbidden or nearly so: its Kane energy 2|p|²/m is under 0.01 eV. The first transition at that point whose mean Kane energy is 1 eV or more lies 1.63 eV higher.", "Some polarisation reaches 1 per μm at 1.42 eV, and at 1.95 eV all of them do, a spread of 0.53 eV. The first polarisation lies along b and the last at 42° from a, 90° apart.", "Up to 8 eV, the mean ε₂, smoothed by 0.1 eV, has a peak of 16 at 4.2 eV.", "Light of 589 nm lies above the direct gap, so the index there is the real part of a complex one, which we haven't tested and which can change fast with the wavelength. The mean index rises by 0.3369 from 656 to 486 nm, for an Abbe number of 7.4, which doesn't count, since the crystal absorbs at or near those wavelengths.", "Sunlight (AM1.5G) offers 34.9 mA/cm² above the band gap of 1.34 eV, of which a film 500 nm thick on a mirror, with no reflection at its front, absorbs 29.3. With only the radiative loss of a perfect absorber with that gap, a film's efficiency would be 28.1%.", "Spin–orbit coupling, which is left out, narrows the least direct gap by 0.17 eV, and may move the onsets by as much. The absorption at 589 nm could then be much stronger."]}, "run_times": {"this_property": ["HSE06 single point with band energies (10 atoms, 54 k-points, bands at 6 k-points): 30 s on 16 vCPUs (Intel Xeon).", "r²SCAN+rVV10 single point with independent-particle optics (10 atoms, 81 k-points, 108 bands, k·p interpolation between the k-points): 47 s on 4 vCPUs (AMD EPYC).", "r²SCAN+rVV10 single point with independent-particle optics (10 atoms, 81 k-points, 1 k-point for the optics, 17 empty bands): 56 s on 4 vCPUs (Intel Xeon).", "Together these used 15 vCPU-minutes."]}}